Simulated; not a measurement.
{"formula": "BaTiSe3", "space_group": "P6_3/mmc", "property": "surface energy and work function", "of": {"face": "(2 1 -3 0)", "termination": "half a plane of Se, with Se (out of BaSe) at 0.39 Å, Ba (out of BaSe) at 1.18 Å, half a plane of Se at 1.56 Å and 2 Ti at 1.95 Å beneath it as cut"}, "method": {"name": "r²SCAN+rVV10 on a slab", "program": "dft", "known_error": "In our r²SCAN tests, work functions were 0.2 eV too low on average and up to 0.7 (37 faces of 16 crystals), and five elements' mean surface energies within 21% of measurement; compounds' are untested."}, "notes": ["The surface stress is rough: in our test on one face of a metal, it went from 0.8 to 1.9 N/m with the mesh and the thickness.", "The cut isn't flat, but goes round some atoms.", "The cut breaks 21.5 Ba–Se (3.51 to 3.61 Å) bonds per nm², for the two new faces together.", "The slab is bare and stoichiometric. A learned potential (PET-OMat) chose its cut and starting positions, from which r²SCAN+rVV10 relaxed it, with its middle held. A reconstruction may have been missed, and no other thickness was tried."], "caution": "Some of these results are doubtful; see the notes after them.", "values": {"surface_energy_J_per_m2": 0.48, "work_function_eV": 4.82, "tensile_surface_stress_averaged_over_directions_N_per_m": 0.1, "outer_atoms_move_out_from_slab_middle_A": {"Se": -0.01}}, "structure": {"cell": {"a": 7.028, "c": 6.008}, "sites": [["Ba", "2c", "1/3", "2/3", 0.25], ["Ti", "2a", 0, 0, 0], ["Se", "6h", 0.8306, 0.6612, 0.25]], "relaxed_in": "r²SCAN+rVV10", "starting_structure": "a calculated one from the Materials Project", "slab": {"atoms": 50, "thickness_A": 11.5, "surface_cell": {"a": 6.01, "b": 18.59, "gamma": 90.0}}}, "ground_state": {"method": "r²SCAN+rVV10", "program": "dft", "energy_above_hull_meV_per_atom": 5, "magnetic_order": "none"}, "notes_on_the_results": {"notes": ["Relaxed in a learned potential, the crystal itself gains a little by distorting, which may have lowered this surface energy by up to 0.02 J/m²."]}, "run_times": {"this_property": ["The learned potential PET-OMat, first guess at the structure, which DFT may not use (10 atoms): 10 s on 4 vCPUs (AMD EPYC).", "The learned potential PET-OMat, screening and relaxations of candidate slabs, 4 runs (at most 112 atoms): from 53 s (1 face) to 6.0 min (12 faces) on 16 vCPUs, summing to 9.4 min.", "r²SCAN+rVV10 relaxation in a fixed cell, 4 runs (cell with vacuum): from 41 s (30 atoms, 18 k-points, 5 steps) to 2.1 min (30 atoms, 24 k-points, 7 steps) on 16 vCPUs (AMD EPYC), summing to 6.0 min.", "r²SCAN+rVV10 single point, 8 runs: from 20 s (10 atoms, 855 k-points) to 2.1 min (30 atoms, 64 k-points, cell with vacuum) on 16 vCPUs, summing to 7.6 min.", "r²SCAN+rVV10 single point with band energies (30 atoms, 64 k-points, bands at 15 k-points, cell with vacuum): 96 s on 16 vCPUs (AMD EPYC).", "Together these used 6.6 vCPU-hours.", "These runs were for 4 cuts of its faces together."]}}